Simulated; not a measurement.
{"formula": "Tl2Cu2SnS4", "space_group": "Ibam", "property": "a U for most anions' p and metals' d shells, and the gap", "method": {"name": "ACBN0, starting from the crystal as relaxed in r²SCAN", "program": "Octopus 16.4; Quantum ESPRESSO 7.5", "run_in": "PBEsol+U by ACBN0", "as_run": ["Octopus calculated a U, less its J, for each shell below, from its own orbitals and occupations by ACBN0, self-consistently in PBEsol, without spin or spin–orbit coupling and with no atom moved."], "by_quantity": ["band gap: PBEsol with ACBN0's U's"], "in_general": "ACBN0 gives most anions' p shells and most metals' filled or filling d shells a U, from their Hartree–Fock energy, self-consistently in PBEsol without spin–orbit coupling. Its orbitals aren't orthogonalised, which can change gaps by 1 eV. A magnet starts from its ground state's order, and its orbitals' states aren't searched. On 67 crystals, four magnetic, our tests missed measured gaps by 0.5 eV on average, and by up to 2.4. Octopus calculates the U's and the bands, and Quantum ESPRESSO checks the gap with the same U's. Our own scripts read the gaps from them."}, "notes": ["Octopus calculated a U, less its J, for each shell below, from its own orbitals and occupations by ACBN0, self-consistently in PBEsol, without spin or spin–orbit coupling and with no atom moved.", "The band edges were sought on the k-mesh, and at the ground state's own edges and nearest valleys."], "values": {"band_gap_by_ACBN0_in_eV": 0.62, "mean_U_of_the_most_electronegative_anion's_p_shell_by_ACBN0_in_eV": 1.9}, "structure": {"cell": {"a": 5.29, "b": 11.503, "c": 13.614}, "sites": [["Tl", "8j", 0.2364, 0.3789, 0], ["Cu", "8g", 0, 0.2748, 0.25], ["Sn", "4a", 0, 0, 0.25], ["S", "16k", 0.2328, 0.1308, 0.1448]], "relaxed_in": "r²SCAN", "starting_structure": "a measured one from the Crystallography Open Database"}, "notes_on_the_results": {"notes": ["Hubbard U: Cu 3d 4.43, Sn 4d 17.13, Tl 5d 13.92 and S 3p 1.94 eV. No other shell gets one. A state counts towards a U by its share on that shell, so the U is smaller, often by half, where the shell's band mixes with another.", "Band gap: those U's give 0.62 eV (Quantum ESPRESSO, which checks it, gives 0.63 eV). It is indirect, and the least direct one is 1.10 eV. In plain PBEsol, on the same structure, the gap is 0.16 eV."]}, "run_times": {"this_calculation": ["Octopus, PBEsol ACBN0 self-consistent DFT+U ground state with a second run without U (18 atoms, 16 k-points, 32×56×56 real-space grid): 59 min on 16 vCPUs (AMD EPYC)."]}}